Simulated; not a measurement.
{"formula": "Sc2AuN", "space_group": "Cmcm", "property": "optical response and colour of a metal", "method": {"name": "r²SCAN", "program": "dft", "known_error": "In our tests on 21 metals, its reflectance near 633 nm missed the measured one by 4 percentage points in the median, but by 19 to 28 in copper, TiN and AuAl₂, and in an earlier test by 38 in VN."}, "notes": ["The spectrum is that of independent particles, without local fields or spin–orbit coupling. The free electrons' damping isn't calculated, but taken as 0.1 eV. The transitions between bands are smeared by 0.1 eV, and their lifetimes, which would smooth peaks and dips, are left out.", "A reflectance is a flat surface's at normal incidence, and the colour is that of its mirror reflection in daylight. They and ε are means over polarisations. The film is free-standing and has that mean ε, and the sunlight is AM1.5G. The sphere is far smaller than the wavelength, and a value for a range is a mean over photon energy. The dip is the lowest clear local minimum from 390 to 750 nm, and its place is only rough.", "r²SCAN puts the filled d bands of Au too high, so any transitions from them begin too low, in a true metal by some tenths of an eV. These are the figures of the magnetic order that is given, and can change much with that order. The plasma energy and colour can be far off if the moments are false.", "The lowest plasmon is taken as the first energy at which ε₁ rises through zero with an ε₂ under 2, or under 5 if that zero is sharp. The strongest peak of energy loss can lie far higher. Over 8 eV ε₁ often grazes zero, so the plasmon can be many eV wide, and another zero could have counted. Its energy hasn't been tested against measurement."], "caution": "The crystal's structure or ground state is in some doubt; see the notes after the results.", "structure": {"cell": {"a": 3.181, "b": 17.088, "c": 4.561}, "sites": [["Sc", "4c", 0, 0.1039, 0.25], ["Sc", "4c", 0, 0.2879, 0.25], ["Au", "4c", 0, 0.4531, 0.25], ["N", "4c", 0, 0.7022, 0.25]], "relaxed_in": "r²SCAN", "starting_structure": "a calculated one from the Alexandria database"}, "values": {"unscreened_plasma_energy_of_free_electrons_eV": 3.09, "least_unscreened_plasma_energy_over_polarisations_eV": 2.02, "polarisation_of_plasmon_and_onset": "along a", "lowest_plasmon_eV": 12.0, "interband_onset_eV": null, "reflectance_percent": {"450 nm": 42, "550 nm": 40, "633 nm": 37, "650 nm": 38}, "permittivity_at_633_nm": {"ε1": 5.3, "ε2": 9.0}, "dip_in_reflectance": {"wavelength_nm": 620, "reflectance_percent": 37}, "interband_ε2": {"0.5 eV": 42, "0.75 eV": 24, "1 eV": 20, "1.25 eV": 13, "1.5 eV": 11, "2 eV": 9.2, "3 eV": 8.0, "5 eV": 8.2}, "colour_CIELAB": {"L*": 69, "a*": -4, "b*": -2, "C*": 4}, "sunlight_absorbed_by_an_opaque_piece_percent": 53, "daylight_through_a_10_nm_film_percent": 37, "width_of_hyperbolic_range_eV": 0.0, "absorption_of_a_small_sphere_in_water_um2_per_um3": {"400 to 700 nm": 19, "700 to 1350 nm": 8.9}, "mean_interband_ε2_from_800_to_2500_nm": 20}, "ground_state": {"method": "r²SCAN", "program": "dft", "energy_above_hull_meV_per_atom": 122, "magnetic_order": "ferromagnetic", "kind_of_order_is_decided_in_this_method": false}, "notes_on_the_results": {"notes": ["The free electrons' plasma energy is 3.09 eV (3.8 along a, 2.0 along b and 3.2 along c). The plasmon is given for light polarised along a, where the crystal conducts best. That polarisation's ε₁ first rises through zero at 1.98 eV, but with an ε₂ of 8.2 that is too damped to count as a plasmon. The lowest zero that is sharp, or has little loss, is the plasmon at 12.00 eV.", "Up to 8 eV, the mean ε₂ of the transitions between bands has a local peak of 13 at 2.5 eV. For light polarised along a, the ε₂ of the transitions between bands is already over 1 at 0.3 eV, the lowest energy that is looked at, so no onset is given. A clear window, in which it stays under 1 just above the plasmon, is looked for only where the plasmon lies under 5 eV.", "At 633 nm, by axis, ε is −0.38 + 8.1i along a, 4.9 + 7.9i along b and 11 + 11i along c. Depending on the polarisation, it reflects 40% along a, 32% along b and 39% along c, a contrast of 8 points.", "The absorption of a small sphere of it in water has no strong, clear peak between 0.5 and 5 eV, but rises to 45 μm² per μm³ by 5 eV. The sphere's plasmon needs ε₁ near −3.5 and a small ε₂.", "From 5.78 eV to 7.22 eV, ε₁ is negative for one polarisation and positive for another, and that is the widest of several such stretches. But to count as hyperbolic it has to be larger in size than ε₂ in both, and no such range is 0.05 eV wide. Within that stretch it comes nearest at 6.45 eV, where ε is −1.1 + 6.2i along a, 0.56 + 7.9i along b and 1.1 + 6.4i along c.", "The remaining notes are on the crystal's structure and ground state.", "The magnetic order is undecided, since the lowest states are too close to rank with confidence. DFT often gives a metal weak moments that the real one lacks, so this one's may not be real."]}, "run_times": {"this_property": ["r²SCAN single point with independent-particle optics (8 atoms, 972 k-points, 106 bands, k·p interpolation between the k-points, spin-polarised): 2.2 min on 16 vCPUs (Intel Xeon)."]}}